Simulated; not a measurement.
{"reaction": "NbF → Nb + F", "what": "Loss of F from niobium monofluoride as a radical, in the gas", "about": "Each species is calculated as one uncharged molecule in vacuum, in its lowest form found, whatever its form in a real solid, liquid or vapour. Molecules are chosen to fill series, and some have never been made.", "series": ["Loss of F from MF as a radical, in the gas", "Loss of X from NbX as a radical, in the gas", "Loss of F from NbFₙ as a radical, in the gas"], "method": {"program": "The DFT code, in Gaussian basis sets, with all electrons and scalar relativity (X2C).", "structures": "Shapes, conformers and spins were searched with the learned potential OrbMol-v2. The lowest few of each spin were then relaxed in PBE0-D3(BJ), which also gave the harmonic vibrations. That used x2c-TZVPPall on C and H, and the energies' basis on other atoms.", "energies": "Single points on those structures, each with a search for lower electronic states, in x2c-TZVPPall (quadruple zeta from K on) with added diffuse functions, and with no counterpoise correction. Open shells are unrestricted, and so is a singlet where that lowers it. Each species has the spin that is lowest in ωB97M-V, which is the main method. ωB97M(2) is a double hybrid. Its second-order term can fail badly for a partly filled d shell, above all in the first row.", "CCSD(T)": "On restricted Hartree–Fock orbitals, in x2c-TZVPPall, plus MP2's change on going to x2c-QZVPPall with added diffuse functions. Hf to Hg instead have cc-pwCVTZ-PP and cc-pwCVQZ-PP, with core potentials. The valence is correlated, with any shells just under it, and the rest is frozen. It isn't extrapolated to a complete basis.", "thermal_terms": "An ideal gas at 1 bar, of rigid rotors with PBE0-D3(BJ)'s unscaled harmonic vibrations. The entropy of modes under about 100 cm⁻¹ is damped by Grimme's formula. Only one conformer counts, so entropies and free energies of floppy molecules are rough. All the methods share these terms, and the spin–orbit shift.", "charges_and_bond_orders": "Intrinsic charges and spin populations come from the DFT code's own form of intrinsic atomic orbitals, and bond orders are Wiberg–Mayer indices in similar orbitals.", "spin_orbit_coupling": "Only degenerate radicals' first-order lowering is counted, from their PBE0 orbitals, or for a free atom from the DFT code's built-in PBE atom."}, "check_against_measurements": "This reaction counts as unchecked, as the check had too few cases like it. On 30 measured transition metals' bond enthalpies (nearly all to F, Cl or methyl, and none of them to Zr or Hf), ωB97M-V is off by a mean of 18 kJ/mol (4.8%), and passes the marks that were set beforehand.", "check_of_the_search": "Of 139 random reactions that were searched again, with 2.5 times the effort and other random starts, 0 of 263 species and 2 of 32 saddles came out over 4 kJ/mol lower. The largest fall in a barrier was 41 kJ/mol (13%). The reaction enthalpies moved by a mean of 0.1 kJ/mol (0.04%). That leaves out 1 whose repeat hadn't ended.", "doubts": ["Nb has a degenerate ground state, whose spin–orbit lowering (about 8 kJ/mol to first order) is treated only roughly, and may be missed in part or wholly. Every method shares that error."], "products_less_reactants": {"enthalpy_at_298_K_kJ_per_mol": {"ωB97M-V": 565.4, "PBE0-D3(BJ)": 547.7, "r²SCAN-D4": 561.2, "ωB97M(2)": 569.2, "CCSD(T)": 563.6}, "agreement": "The 5 values agree on its sign. They span 21 kJ/mol, or 4% of ωB97M-V's.", "its_parts_kJ_per_mol": {"ωB97M-V electronic energy": 571.1, "spin–orbit shift": -6.1, "PBE0-D3(BJ) zero-point energy": -3.9, "heating to 298 K": 4.3}, "PBE0-D3(BJ)_entropy_at_298_K_J_per_mol_K": 97, "ωB97M-V_Gibbs_energy_at_1_bar_kJ_per_mol": {"298 K": 537, "500 K": 516, "700 K": 495}, "D3(BJ)_dispersion's_part_of_PBE0's_value_kJ_per_mol": 1.5}, "the_broken_bond_in_PBE0-D3(BJ)": {"ligand": "F", "distances_Å": {"Nb–F": 1.873}, "bond_order": 0.91, "relaxed_force_constant_N_per_m": 397, "ligand's_intrinsic_charge_e": -0.5, "ligand's_Bader_charge_e": -0.7, "electronic_energy_to_part_the_unrelaxed_fragments_kJ_per_mol": 553, "their_relaxation_afterwards_kJ_per_mol": {"the rest": 0, "the ligand": 0}}, "ceilings_on_the_rate": {"method": "A rough ceiling, as no path was searched: the equilibrium constant, times the rate at which the two products would rejoin if every collision of hard spheres 5 Å across did so, and at most kT/h. A barrier to rejoining, a change of spin or the need to line up makes the real rate lower, perhaps by powers of ten. It's the forward rate alone, in the high-pressure limit, so a small molecule at a reactor's pressure can be far slower, and a surface far faster. The rates aren't checked against measurements, and an error of 10 kJ/mol changes one 8-fold at 300 °C. The methods share their entropies, whose error can be tenfold too, and isn't in the spread.", "200 °C": {"log10_of_the_rate_per_s": {"ωB97M-V": -47.3, "PBE0-D3(BJ)": -45.4, "r²SCAN-D4": -46.9, "ωB97M(2)": -47.7, "CCSD(T)": -47.1}, "spread_across_methods_in_powers_of_ten": 2.4, "in_ωB97M-V": {"set_by": "the products' parting", "ΔH_kJ_per_mol": 568, "log10_of_the_prefactor_of_exp(−ΔH/RT)_per_s": 15.3}}, "300 °C": {"log10_of_the_rate_per_s": {"ωB97M-V": -36.4, "PBE0-D3(BJ)": -34.8, "r²SCAN-D4": -36.0, "ωB97M(2)": -36.8, "CCSD(T)": -36.2}, "spread_across_methods_in_powers_of_ten": 2.0, "in_ωB97M-V": {"set_by": "the products' parting", "ΔH_kJ_per_mol": 569, "log10_of_the_prefactor_of_exp(−ΔH/RT)_per_s": 15.4}}, "400 °C": {"log10_of_the_rate_per_s": {"ωB97M-V": -28.7, "PBE0-D3(BJ)": -27.4, "r²SCAN-D4": -28.4, "ωB97M(2)": -29.0, "CCSD(T)": -28.6}, "spread_across_methods_in_powers_of_ten": 1.7, "in_ωB97M-V": {"set_by": "the products' parting", "ΔH_kJ_per_mol": 570, "log10_of_the_prefactor_of_exp(−ΔH/RT)_per_s": 15.5}}}, "species": [{"species": "NbF", "name": "niobium monofluoride", "formula": "FNb", "spin": "quintet", "⟨S²⟩_in_ωB97M-V": 6.004, "spins_tried": ["singlet", "triplet", "quintet"], "electronic_energies_of_other_low_spins_over_this_one_kJ_per_mol": {"broken-symmetry triplet (a mixture of spins, with ⟨S²⟩ = 2.54 in ωB97M-V)": {"ωB97M-V": 46.1, "PBE0-D3(BJ)": 66.2, "r²SCAN-D4": 56.7, "ωB97M(2)": 48.5}}, "starts_relaxed": {"by the learned potential": 30, "by DFT, until clearly higher": 3}, "in_PBE0-D3(BJ)": {"bonds_to_the_centre": [{"ligand": "F", "count": 1, "distances_Å": {"Nb–F": 1.873}, "bond_order": 0.91, "relaxed_force_constant_N_per_m": 397, "ligand's_intrinsic_charge_e": -0.5}], "centre's_charge_e": {"intrinsic": 0.5, "Bader": 0.7}, "centre's_intrinsic_spin_population": 3.98, "dipole_moment_D": 2.78, "highest_filled_level_eV": -5.2, "orbital_gap_eV": 2.87, "zero_point_energy_kJ_per_mol": 3.9, "entropy_at_298_K_J_per_mol_K": 248, "strongest_harmonic_infrared_bands_[cm⁻¹,km/mol]": [[654, 148]], "atoms_Å": "Nb 0.000 0.000 0.000; F -1.847 0.064 -0.303"}}, {"species": "Nb", "name": "niobium atom", "formula": "Nb", "spin": "sextet", "⟨S²⟩_in_ωB97M-V": 8.752, "spins_tried": ["doublet", "quartet", "sextet"], "electronic_energies_of_other_low_spins_over_this_one_kJ_per_mol": {"quartet": {"ωB97M-V": 32.9, "PBE0-D3(BJ)": 68.6, "r²SCAN-D4": 65.6, "ωB97M(2)": 29.9}}, "in_PBE0-D3(BJ)": {"centre's_intrinsic_spin_population": 5.0, "dipole_moment_D": 0.0, "highest_filled_level_eV": -4.63, "orbital_gap_eV": 2.7, "zero_point_energy_kJ_per_mol": 0.0, "entropy_at_298_K_J_per_mol_K": 186, "atoms_Å": "Nb 0.000 0.000 0.000"}}, {"species": "F", "name": "fluorine atom", "formula": "F", "smiles": "[F]", "spin": "doublet", "⟨S²⟩_in_ωB97M-V": 0.752}], "run_times": ["search over shapes, conformers and spins, with the learned potential OrbMol-v2 (2 atoms): 11 s on 4 vCPUs (AMD EPYC).", "PBE0-D3(BJ) relaxations and vibrations, in the DFT code, 3 runs (1 to 2 atoms): 4 to 200 s each on 4 vCPUs (AMD EPYC).", "single points in four functionals, with PBE0's charges and bond orders, in the DFT code, 5 runs (1 to 2 atoms): 3 to 148 s each on 4 vCPUs (AMD EPYC).", "PBE0 single points without and with spin–orbit coupling, in the DFT code, 3 runs (1 to 2 atoms): 3 to 26 s each on 4 vCPUs (AMD EPYC).", "CCSD(T) in a triple-zeta basis, and MP2 in a quadruple-zeta one, in the DFT code, 3 runs (1 to 2 atoms): 4 to 50 s each on 4 vCPUs (AMD EPYC).", "PBE0-D3(BJ) single points of the two unrelaxed fragments, in the DFT code (1 atoms): 13 s on 4 vCPUs (AMD EPYC)."]}